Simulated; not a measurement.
{"formula": "LaIr3", "space_group": "R-3m", "property": "Bader charges", "method": {"name": "r²SCAN, with Bader's analysis of the density", "program": "our DFT code", "known_error": "In our tests on over 100 crystals, our DFT code's and VASP's mean charges of an element differed by 0.01 e in the median, and by about 0.3 e at most, in perchlorates, where our DFT code's match a calculation with all the electrons."}, "notes": ["Sites are numbered by element in the order of the structure's list, and are given only where an element's atoms differ by 0.05 e or more.", "A Bader charge is not an oxidation state: in a salt it's usually smaller, and in an alloy it also counts how the atoms share the space.", "Our own script averages the atoms' charges, and gives any maximum of the density on a bond between two like atoms of a non-metal or metalloid to those atoms.", "Electrons between the atoms, as in an electride, count as an atom's unless the density has a maximum there.", "The values leave out spin–orbit coupling."], "structure": {"cell": {"a": 5.388, "c": 26.555}, "sites": [["La", "3a", 0, 0, 0], ["La", "6c", 0, 0, 0.1395], ["Ir", "3b", 0, 0, 0.5], ["Ir", "6c", 0, 0, 0.3313], ["Ir", "18h", 0.164, 0.836, 0.4133]], "relaxed_in": "r²SCAN", "starting_structure": "a calculated one from the Materials Project"}, "values": {"mean_charges_e": {"La": 1.57, "Ir": -0.52}, "charges_of_unlike_sites_e": {"La1": 1.65, "La2": 1.53, "Ir1": -0.76, "Ir2": -0.32, "Ir3": -0.56}, "mean_basin_volumes_Å3": {"La": 19.0, "Ir": 18.4}}, "ground_state": {"method": "r²SCAN", "program": "our DFT code", "energy_above_hull_meV_per_atom": 4, "magnetic_order": "none"}, "run_times": {"this_property": ["Our DFT code, r²SCAN single point with Bader charges (12 atoms, 500 k-points): 37 s on 4 vCPUs (AMD EPYC)."]}}